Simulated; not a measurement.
{"material": "amorphous Sn₀.₈Zr₀.₂O₂ on 4H-SiC", "family": "amorphous insulators on GaN and silicon carbide", "design": {"channel": "4H-SiC", "host": "Sn", "guest": "Zr", "share": 0.2, "nitrogen": 0}, "what": "one periodic stack of amorphous Sn₀.₈Zr₀.₂O₂ and 4H-SiC(0001), with two interfaces", "formula": "Sn28Zr7C120H24O82Si120", "method": "Quenched from the melt with the learned potential PET-MAD, and partly relaxed in r²SCAN with the channel's inner planes held. The barriers use this stack's line-up, HSE06 edges for the channel, and dielectric-dependent PBE0 edges for the vibrating glass. The channel is two mirrored halves, whose backs are capped with hydrogen and face each other across a gap.", "check_against_measurements": {"summary": "Barriers for holes were compared with 18 photoemission values from three groups, mostly of simple oxides on GaN. A change of insulator within one group's values was 0.63 eV off, against 1.03 eV for predicting no change, but among the metal oxides alone it was hardly better than predicting no change. Barriers for electrons failed the same check (1.6 eV off, no better than no change), and oxynitrides, the interface's own dipole and the other properties are unchecked.", "properties": {"barrier for holes": {"bar": "missed, with an error in a change of 0.63 eV, where 0.5 was allowed and predicting no change gives 1.03", "least_change_taken_as_resolved": "0.65 eV"}}, "failed": {"barrier for electrons": "an error in a change of 1.63 eV, against a bar of 0.50 and 1.60 for predicting no change"}}, "known_limit": "Against 12 measured cases on GaN and SiC, ten of this method's conduction edges were within about 0.8 eV, as often high as low. MgO's was about 3 eV too low, and that of an oxide of Al and Ti 1.5 eV too high. So a change in the barrier for electrons between insulators was no better than predicting none.", "caveats": ["By our own rule, a cell is partly crystallised if its cations' strongest Bragg peak is over half a perfect crystal's. Glassy ones have 0.15 to 0.4 of it, and some lie between.", "The hybrid's gaps of these glasses can miss those of real films by about 2 eV either way. Silica's is 9.9 eV against a measured 8.9 (Afanas'ev and Stesmans, 2000), and MgO's barriers on GaN are 2.3 eV for holes and 0.1 for electrons, against a measured 1.2 and 2.8 (Supardan and colleagues, 2019)."], "quench_ps": 13.8, "partly_crystallised": false, "strongest_bragg_peak_of_the_cations": 0.455, "barriers_ev": {"electrons": -1.6, "holes": 1.953}, "r2scan_gap_at_one_k_point_ev": 1.148, "largest_force_left_ev_angstrom": 0.096, "structure_from_learned_potential": {"lattice_angstrom": [[9.228, 5.328, 0.0], [-9.228, 5.328, 0.0], [0.0, 0.0, 45.68]], "sites_fractional": [["Si", 0.9997, 0.5052, 0.6005], ["Si", 0.1696, 0.8402, 0.5989], ["Si", 0.0014, 0.0047, 0.5988], ["Si", 0.1636, 0.3365, 0.6013], ["Si", 0.3351, 0.6715, 0.6004], ["Si", 0.3356, 0.1721, 0.5995], ["Si", 0.4988, 0.5036, 0.6003], ["Si", 0.6681, 0.8348, 0.6003], ["Si", 0.5018, 0.0056, 0.6005], ["Si", 0.6666, 0.3368, 0.6005], ["Si", 0.8344, 0.6703, 0.6004], ["Si", 0.836, 0.1723, 0.6007], ["C", 0.1688, 0.6719, 0.5865], ["C", 0.3357, 0.005, 0.5857], ["C", 0.1678, 0.1708, 0.5863], ["C", 0.3315, 0.503, 0.5867], ["C", 0.5022, 0.8378, 0.5868], ["C", 0.5005, 0.3374, 0.5862], ["C", 0.6678, 0.6688, 0.5862], ["C", 0.8338, 0.0026, 0.5864], ["C", 0.6677, 0.17, 0.5866], ["C", 0.8328, 0.5037, 0.5865], ["C", 0.001, 0.8368, 0.586], ["C", 0.0003, 0.3387, 0.5861], ["Si", 0.1671, 0.6672, 0.5451], ["Si", 0.3339, 0.0008, 0.5447], ["Si", 0.1669, 0.1676, 0.5449], ["Si", 0.3325, 0.5004, 0.5453], ["Si", 0.5005, 0.8342, 0.5452], ["Si", 0.5001, 0.3341, 0.545], ["Si", 0.6669, 0.6668, 0.5451], ["Si", 0.8331, 0.0003, 0.545], ["Si", 0.6669, 0.1672, 0.5453], ["Si", 0.8329, 0.5004, 0.5452], ["Si", 1.0, 0.8337, 0.5447], ["Si", 0.0001, 0.3344, 0.5452], ["C", 0.1667, 0.5, 0.5311], ["C", 0.3333, 0.8333, 0.5311], ["C", 0.1667, 1.0, 0.5311], ["C", 0.3333, 0.3333, 0.5311], ["C", 0.5, 0.6667, 0.5311], ["C", 0.5, 0.1667, 0.5311], ["C", 0.6667, 0.5, 0.5311], ["C", 0.8333, 0.8333, 0.5311], ["C", 0.6667, 1.0, 0.5311], ["C", 0.8333, 0.3333, 0.5311], ["C", 0.0, 0.6667, 0.5311], ["C", 0.0, 0.1667, 0.5311], ["Si", 0.1667, 0.5, 0.4897], ["Si", 0.3333, 0.8333, 0.4897], ["Si", 0.1667, 1.0, 0.4897], ["Si", 0.3333, 0.3333, 0.4897], ["Si", 0.5, 0.6667, 0.4897], ["Si", 0.5, 0.1667, 0.4897], ["Si", 0.6667, 0.5, 0.4897], ["Si", 0.8333, 0.8333, 0.4897], ["Si", 0.6667, 1.0, 0.4897], ["Si", 0.8333, 0.3333, 0.4897], ["Si", 0.0, 0.6667, 0.4897], ["Si", 0.0, 0.1667, 0.4897], ["C", 0.1667, 0.6667, 0.4759], ["C", 0.3333, 0.0, 0.4759], ["C", 0.1667, 0.1667, 0.4759], ["C", 0.3333, 0.5, 0.4759], ["C", 0.5, 0.8333, 0.4759], ["C", 0.5, 0.3333, 0.4759], ["C", 0.6667, 0.6667, 0.4759], ["C", 0.8333, 0.0, 0.4759], ["C", 0.6667, 0.1667, 0.4759], ["C", 0.8333, 0.5, 0.4759], ["C", 0.0, 0.8333, 0.4759], ["C", 0.0, 0.3333, 0.4759], ["Si", 0.1667, 0.6667, 0.4345], ["Si", 0.3333, 0.0, 0.4345], ["Si", 0.1667, 0.1667, 0.4345], ["Si", 0.3333, 0.5, 0.4345], ["Si", 0.5, 0.8333, 0.4345], ["Si", 0.5, 0.3333, 0.4345], ["Si", 0.6667, 0.6667, 0.4345], ["Si", 0.8333, 0.0, 0.4345], ["Si", 0.6667, 0.1667, 0.4345], ["Si", 0.8333, 0.5, 0.4345], ["Si", 0.0, 0.8333, 0.4345], ["Si", 0.0, 0.3333, 0.4345], ["C", 1.0, 0.5, 0.4209], ["C", 0.1667, 0.8333, 0.4209], ["C", 0.0, 0.0, 0.4209], ["C", 0.1667, 0.3333, 0.4209], ["C", 0.3333, 0.6667, 0.4209], ["C", 0.3333, 0.1667, 0.4209], ["C", 0.5, 0.5, 0.4209], ["C", 0.6667, 0.8333, 0.4209], ["C", 0.5, 1.0, 0.4209], ["C", 0.6667, 0.3333, 0.4209], ["C", 0.8333, 0.6667, 0.4209], ["C", 0.8333, 0.1667, 0.4209], ["Si", 1.0, 0.5, 0.3794], ["Si", 0.1667, 0.8333, 0.3794], ["Si", 0.0, 0.0, 0.3794], ["Si", 0.1667, 0.3333, 0.3794], ["Si", 0.3333, 0.6667, 0.3794], ["Si", 0.3333, 0.1667, 0.3794], ["Si", 0.5, 0.5, 0.3794], ["Si", 0.6667, 0.8333, 0.3794], ["Si", 0.5, 1.0, 0.3794], ["Si", 0.6667, 0.3333, 0.3794], ["Si", 0.8333, 0.6667, 0.3794], ["Si", 0.8333, 0.1667, 0.3794], ["C", 0.1667, 0.6667, 0.3656], ["C", 0.3333, 0.0, 0.3656], ["C", 0.1667, 0.1667, 0.3656], ["C", 0.3333, 0.5, 0.3656], ["C", 0.5, 0.8333, 0.3656], ["C", 0.5, 0.3333, 0.3656], ["C", 0.6667, 0.6667, 0.3656], ["C", 0.8333, 0.0, 0.3656], ["C", 0.6667, 0.1667, 0.3656], ["C", 0.8333, 0.5, 0.3656], ["C", 0.0, 0.8333, 0.3656], ["C", 0.0, 0.3333, 0.3656], ["H", 0.1667, 0.6667, 0.3422], ["H", 0.3333, 0.0, 0.3422], ["H", 0.1667, 0.1667, 0.3422], ["H", 0.3333, 0.5, 0.3422], ["H", 0.5, 0.8333, 0.3422], ["H", 0.5, 0.3333, 0.3422], ["H", 0.6667, 0.6667, 0.3422], ["H", 0.8333, 0.0, 0.3422], ["H", 0.6667, 0.1667, 0.3422], ["H", 0.8333, 0.5, 0.3422], ["H", 0.0, 0.8333, 0.3422], ["H", 0.0, 0.3333, 0.3422], ["Si", 0.9986, 0.5025, 0.9999], ["Si", 0.1624, 0.832, 0.9989], ["Si", 0.999, 0.9994, 0.9995], ["Si", 0.1638, 0.3322, 0.0], ["Si", 0.3313, 0.6643, 0.9999], ["Si", 0.3329, 0.1683, 0.9987], ["Si", 0.4989, 0.5004, 0.9995], ["Si", 0.6635, 0.8328, 0.0003], ["Si", 0.4964, 0.0014, 0.0001], ["Si", 0.6624, 0.3328, 0.9987], ["Si", 0.832, 0.667, 0.9991], ["Si", 0.8305, 0.1648, 0.0005], ["C", 0.1663, 0.6668, 0.0138], ["C", 0.3302, 0.9999, 0.0132], ["C", 0.1656, 0.167, 0.0133], ["C", 0.3307, 0.4982, 0.0138], ["C", 0.497, 0.8334, 0.0134], ["C", 0.4981, 0.3341, 0.0137], ["C", 0.6655, 0.6677, 0.0134], ["C", 0.831, 0.9987, 0.0138], ["C", 0.665, 0.1665, 0.0137], ["C", 0.8309, 0.4992, 0.0132], ["C", 0.9977, 0.8334, 0.0138], ["C", 0.9971, 0.3333, 0.0134], ["Si", 0.1667, 0.6669, 0.0549], ["Si", 0.3326, 1.0, 0.0546], ["Si", 0.1669, 0.1668, 0.0547], ["Si", 0.3328, 0.4993, 0.0549], ["Si", 0.4992, 0.8333, 0.0549], ["Si", 0.4997, 0.3335, 0.0547], ["Si", 0.6668, 0.6669, 0.0548], ["Si", 0.8329, 0.9994, 0.0551], ["Si", 0.6664, 0.1669, 0.0549], ["Si", 0.8328, 0.4998, 0.0546], ["Si", 0.9997, 0.8334, 0.0547], ["Si", 0.9994, 0.3335, 0.0549], ["C", 0.1667, 0.5, 0.0688], ["C", 0.3333, 0.8333, 0.0688], ["C", 0.1667, 1.0, 0.0688], ["C", 0.3333, 0.3333, 0.0688], ["C", 0.5, 0.6667, 0.0688], ["C", 0.5, 0.1667, 0.0688], ["C", 0.6667, 0.5, 0.0688], ["C", 0.8333, 0.8333, 0.0688], ["C", 0.6667, 1.0, 0.0688], ["C", 0.8333, 0.3333, 0.0688], ["C", 0.0, 0.6667, 0.0688], ["C", 0.0, 0.1667, 0.0688], ["Si", 0.1667, 0.5, 0.1102], ["Si", 0.3333, 0.8333, 0.1102], ["Si", 0.1667, 1.0, 0.1102], ["Si", 0.3333, 0.3333, 0.1102], ["Si", 0.5, 0.6667, 0.1102], ["Si", 0.5, 0.1667, 0.1102], ["Si", 0.6667, 0.5, 0.1102], ["Si", 0.8333, 0.8333, 0.1102], ["Si", 0.6667, 1.0, 0.1102], ["Si", 0.8333, 0.3333, 0.1102], ["Si", 0.0, 0.6667, 0.1102], ["Si", 0.0, 0.1667, 0.1102], ["C", 0.1667, 0.6667, 0.124], ["C", 0.3333, 0.0, 0.124], ["C", 0.1667, 0.1667, 0.124], ["C", 0.3333, 0.5, 0.124], ["C", 0.5, 0.8333, 0.124], ["C", 0.5, 0.3333, 0.124], ["C", 0.6667, 0.6667, 0.124], ["C", 0.8333, 0.0, 0.124], ["C", 0.6667, 0.1667, 0.124], ["C", 0.8333, 0.5, 0.124], ["C", 0.0, 0.8333, 0.124], ["C", 0.0, 0.3333, 0.124], ["Si", 0.1667, 0.6667, 0.1654], ["Si", 0.3333, 0.0, 0.1654], ["Si", 0.1667, 0.1667, 0.1654], ["Si", 0.3333, 0.5, 0.1654], ["Si", 0.5, 0.8333, 0.1654], ["Si", 0.5, 0.3333, 0.1654], ["Si", 0.6667, 0.6667, 0.1654], ["Si", 0.8333, 0.0, 0.1654], ["Si", 0.6667, 0.1667, 0.1654], ["Si", 0.8333, 0.5, 0.1654], ["Si", 0.0, 0.8333, 0.1654], ["Si", 0.0, 0.3333, 0.1654], ["C", 1.0, 0.5, 0.179], ["C", 0.1667, 0.8333, 0.179], ["C", 0.0, 0.0, 0.179], ["C", 0.1667, 0.3333, 0.179], ["C", 0.3333, 0.6667, 0.179], ["C", 0.3333, 0.1667, 0.179], ["C", 0.5, 0.5, 0.179], ["C", 0.6667, 0.8333, 0.179], ["C", 0.5, 1.0, 0.179], ["C", 0.6667, 0.3333, 0.179], ["C", 0.8333, 0.6667, 0.179], ["C", 0.8333, 0.1667, 0.179], ["Si", 1.0, 0.5, 0.2205], ["Si", 0.1667, 0.8333, 0.2205], ["Si", 0.0, 0.0, 0.2205], ["Si", 0.1667, 0.3333, 0.2205], ["Si", 0.3333, 0.6667, 0.2205], ["Si", 0.3333, 0.1667, 0.2205], ["Si", 0.5, 0.5, 0.2205], ["Si", 0.6667, 0.8333, 0.2205], ["Si", 0.5, 1.0, 0.2205], ["Si", 0.6667, 0.3333, 0.2205], ["Si", 0.8333, 0.6667, 0.2205], ["Si", 0.8333, 0.1667, 0.2205], ["C", 0.1667, 0.6667, 0.2343], ["C", 0.3333, 0.0, 0.2343], ["C", 0.1667, 0.1667, 0.2343], ["C", 0.3333, 0.5, 0.2343], ["C", 0.5, 0.8333, 0.2343], ["C", 0.5, 0.3333, 0.2343], ["C", 0.6667, 0.6667, 0.2343], ["C", 0.8333, 0.0, 0.2343], ["C", 0.6667, 0.1667, 0.2343], ["C", 0.8333, 0.5, 0.2343], ["C", 0.0, 0.8333, 0.2343], ["C", 0.0, 0.3333, 0.2343], ["H", 0.1667, 0.6667, 0.2577], ["H", 0.3333, 0.0, 0.2577], ["H", 0.1667, 0.1667, 0.2577], ["H", 0.3333, 0.5, 0.2577], ["H", 0.5, 0.8333, 0.2577], ["H", 0.5, 0.3333, 0.2577], ["H", 0.6667, 0.6667, 0.2577], ["H", 0.8333, 0.0, 0.2577], ["H", 0.6667, 0.1667, 0.2577], ["H", 0.8333, 0.5, 0.2577], ["H", 0.0, 0.8333, 0.2577], ["H", 0.0, 0.3333, 0.2577], ["O", 0.4975, 0.832, 0.9148], ["O", 0.1622, 0.1814, 0.6862], ["O", 0.5046, 0.3556, 0.6911], ["Zr", 0.4714, 0.6318, 0.6669], ["Sn", 0.6527, 0.0035, 0.9384], ["Zr", 0.3303, 0.3585, 0.8826], ["O", 0.3604, 0.6314, 0.8127], ["O", 0.8342, 0.6962, 0.7436], ["Sn", 0.8269, 0.8516, 0.6644], ["O", 0.9999, 0.5188, 0.6356], ["O", 0.9609, 0.0753, 0.7811], ["O", 0.9964, 0.3229, 0.916], ["Sn", 0.3218, 0.9737, 0.7643], ["Sn", 0.5154, 0.6561, 0.936], ["O", 0.7073, 0.8824, 0.7408], ["O", 0.2865, 0.7005, 0.8598], ["O", 0.4935, 0.0116, 0.6366], ["Sn", 0.194, 0.2181, 0.7874], ["O", 0.5044, 0.8337, 0.6859], ["O", 0.3359, 0.1715, 0.9633], ["O", 0.2187, 0.4005, 0.8564], ["O", 0.324, 0.0122, 0.9106], ["O", 0.0032, 0.848, 0.6807], ["O", 0.4668, 0.9885, 0.8601], ["Sn", 0.9946, 0.6554, 0.6645], ["O", 0.1742, 0.8516, 0.6355], ["O", 0.3332, 0.5102, 0.9137], ["Sn", 0.0023, 0.1532, 0.9377], ["Sn", 0.9946, 0.2179, 0.6663], ["Sn", 0.4526, 0.8302, 0.8321], ["O", 0.6634, 0.3397, 0.6358], ["O", 0.0038, 0.0075, 0.6355], ["O", 0.2338, 0.0617, 0.8016], ["O", 0.4915, 0.5129, 0.6354], ["O", 0.334, 0.6492, 0.9638], ["O", 0.83, 0.1503, 0.964], ["Sn", 0.491, 0.1973, 0.9354], ["Sn", 0.96, 0.6378, 0.7696], ["Sn", 0.3493, 0.8509, 0.6648], ["O", 0.0264, 0.6109, 0.8123], ["O", 0.6517, 0.3235, 0.9637], ["O", 0.9998, 0.0058, 0.9641], ["Sn", 0.9518, 0.2709, 0.7715], ["O", 0.742, 0.5057, 0.7914], ["Sn", 0.1414, 0.999, 0.8886], ["O", 0.9541, 0.8069, 0.7944], ["O", 0.6877, 0.3754, 0.7377], ["O", 0.6685, 0.6821, 0.6871], ["O", 0.8326, 0.6661, 0.9638], ["O", 0.8095, 0.611, 0.8498], ["O", 0.1162, 0.3554, 0.8012], ["O", 0.4819, 0.9805, 0.7415], ["O", 0.3394, 0.4999, 0.6956], ["Zr", 0.6416, 0.9922, 0.7181], ["O", 0.8414, 0.173, 0.6356], ["O", 0.838, 0.5241, 0.6924], ["O", 0.8158, 0.1796, 0.7382], ["Sn", 0.5524, 0.3478, 0.7721], ["O", 0.1485, 0.173, 0.9073], ["O", 0.6603, 0.6719, 0.9073], ["O", 0.1624, 0.6749, 0.9149], ["O", 0.845, 0.024, 0.6851], ["O", 0.6147, 0.8144, 0.8504], ["Zr", 0.7846, 0.4024, 0.8262], ["O", 0.4066, 0.3837, 0.797], ["Sn", 0.9886, 0.6849, 0.9369], ["O", 0.8484, 0.6871, 0.6367], ["Zr", 0.1626, 0.5066, 0.9349], ["Sn", 0.3842, 0.0891, 0.8335], ["O", 0.3393, 0.1709, 0.6357], ["O", 0.5148, 0.4882, 0.8568], ["O", 0.8266, 0.2816, 0.8015], ["O", 0.667, 0.8217, 0.6361], ["Sn", 0.1754, 0.0293, 0.6633], ["Zr", 0.6908, 0.522, 0.888], ["O", 0.6701, 0.1826, 0.6917], ["O", 0.1752, 0.7109, 0.6853], ["O", 0.0036, 0.3686, 0.6911], ["O", 0.9627, 0.4427, 0.8563], ["Sn", 0.534, 0.2151, 0.667], ["O", 0.6502, 0.1642, 0.9156], ["O", 0.5008, 0.0121, 0.9638], ["O", 0.8123, 0.1481, 0.8636], ["O", 0.8484, 0.5025, 0.9109], ["O", 0.1508, 0.8227, 0.9639], ["O", 0.3484, 0.6874, 0.6366], ["O", 0.5013, 0.3522, 0.9084], ["O", 0.6491, 0.8346, 0.9636], ["Sn", 0.6788, 0.5397, 0.7154], ["O", 0.5063, 0.4738, 0.7424], ["O", 0.3912, 0.937, 0.8044], ["O", 0.1478, 0.3311, 0.9637], ["O", 0.6504, 0.7428, 0.7965], ["O", 0.2977, 0.1674, 0.8621], ["Sn", 0.9877, 0.7776, 0.8357], ["O", 0.502, 0.5088, 0.9643], ["Zr", 0.3178, 0.3326, 0.7169], ["Sn", 0.8423, 0.3541, 0.7147], ["Sn", 0.1475, 0.5103, 0.8338], ["O", 0.0126, 0.5173, 0.9638], ["O", 0.9731, 0.467, 0.7513], ["Sn", 0.3314, 0.8414, 0.8933], ["O", 0.1793, 0.8846, 0.8558], ["O", 0.9604, 0.9422, 0.8577], ["O", 0.6827, 0.334, 0.8662], ["O", 0.1546, 0.3294, 0.6365], ["O", 0.3493, 0.0324, 0.6826], ["O", 0.1462, 0.8001, 0.7534], ["O", 0.9919, 0.819, 0.9068], ["Sn", 0.8203, 0.8532, 0.7705], ["Sn", 0.8319, 0.3099, 0.8898], ["O", 0.5537, 0.2464, 0.8113], ["Sn", 0.5151, 0.574, 0.8183], ["Sn", 0.7911, 0.961, 0.8709], ["O", 0.1655, 0.2885, 0.7483], ["O", 0.8176, 0.0029, 0.9149], ["O", 0.365, 0.1801, 0.7525]]}, "structure_after_r2scan": {"lattice_angstrom": [[9.228, 5.328, 0.0], [-9.228, 5.328, 0.0], [0.0, 0.0, 45.68]], "sites_fractional": [["Si", 0.9996, 0.5009, 0.6004], ["Si", 0.1695, 0.836, 0.5986], ["Si", 0.0013, 0.0013, 0.5987], ["Si", 0.1638, 0.3326, 0.6011], ["Si", 0.335, 0.6675, 0.5999], ["Si", 0.3354, 0.1682, 0.5995], ["Si", 0.4989, 0.4992, 0.5997], ["Si", 0.6681, 0.8309, 0.6001], ["Si", 0.5019, 0.0022, 0.6002], ["Si", 0.6666, 0.3333, 0.6005], ["Si", 0.8344, 0.6663, 0.6], ["Si", 0.8354, 0.1683, 0.6006], ["C", 0.1684, 0.6682, 0.5866], ["C", 0.3354, 0.0015, 0.5858], ["C", 0.1679, 0.1675, 0.5864], ["C", 0.3317, 0.4996, 0.5867], ["C", 0.5023, 0.8347, 0.5869], ["C", 0.5005, 0.3337, 0.5863], ["C", 0.6678, 0.6655, 0.5862], ["C", 0.8336, 0.9993, 0.5866], ["C", 0.6677, 0.1671, 0.5868], ["C", 0.833, 0.5002, 0.5866], ["C", 0.0011, 0.8339, 0.5862], ["C", 0.0002, 0.335, 0.5863], ["Si", 0.1671, 0.6666, 0.545], ["Si", 0.3339, 0.0003, 0.5446], ["Si", 0.167, 0.167, 0.5449], ["Si", 0.3324, 0.4997, 0.5451], ["Si", 0.5007, 0.8338, 0.5451], ["Si", 0.5, 0.3333, 0.5449], ["Si", 0.667, 0.6662, 0.5449], ["Si", 0.8331, 0.9997, 0.545], ["Si", 0.6669, 0.1667, 0.5452], ["Si", 0.8328, 0.4997, 0.5451], ["Si", 0.0, 0.8333, 0.5446], ["Si", 1.0, 0.3338, 0.5451], ["C", 0.1667, 0.5, 0.5311], ["C", 0.3333, 0.8333, 0.5311], ["C", 0.1667, 1.0, 0.5311], ["C", 0.3333, 0.3333, 0.5311], ["C", 0.5, 0.6667, 0.5311], ["C", 0.5, 0.1667, 0.5311], ["C", 0.6667, 0.5, 0.5311], ["C", 0.8333, 0.8333, 0.5311], ["C", 0.6667, 1.0, 0.5311], ["C", 0.8333, 0.3333, 0.5311], ["C", 0.0, 0.6667, 0.5311], ["C", 0.0, 0.1667, 0.5311], ["Si", 0.1667, 0.5, 0.4897], ["Si", 0.3333, 0.8333, 0.4897], ["Si", 0.1667, 1.0, 0.4897], ["Si", 0.3333, 0.3333, 0.4897], ["Si", 0.5, 0.6667, 0.4897], ["Si", 0.5, 0.1667, 0.4897], ["Si", 0.6667, 0.5, 0.4897], ["Si", 0.8333, 0.8333, 0.4897], ["Si", 0.6667, 1.0, 0.4897], ["Si", 0.8333, 0.3333, 0.4897], ["Si", 0.0, 0.6667, 0.4897], ["Si", 0.0, 0.1667, 0.4897], ["C", 0.1667, 0.6667, 0.4759], ["C", 0.3333, 0.0, 0.4759], ["C", 0.1667, 0.1667, 0.4759], ["C", 0.3333, 0.5, 0.4759], ["C", 0.5, 0.8333, 0.4759], ["C", 0.5, 0.3333, 0.4759], ["C", 0.6667, 0.6667, 0.4759], ["C", 0.8333, 0.0, 0.4759], ["C", 0.6667, 0.1667, 0.4759], ["C", 0.8333, 0.5, 0.4759], ["C", 0.0, 0.8333, 0.4759], ["C", 0.0, 0.3333, 0.4759], ["Si", 0.1667, 0.6667, 0.4345], ["Si", 0.3333, 0.0, 0.4345], ["Si", 0.1667, 0.1667, 0.4345], ["Si", 0.3333, 0.5, 0.4345], ["Si", 0.5, 0.8333, 0.4345], ["Si", 0.5, 0.3333, 0.4345], ["Si", 0.6667, 0.6667, 0.4345], ["Si", 0.8333, 0.0, 0.4345], ["Si", 0.6667, 0.1667, 0.4345], ["Si", 0.8333, 0.5, 0.4345], ["Si", 0.0, 0.8333, 0.4345], ["Si", 0.0, 0.3333, 0.4345], ["C", 1.0, 0.5, 0.4209], ["C", 0.1667, 0.8333, 0.4209], ["C", 0.0, 0.0, 0.4209], ["C", 0.1667, 0.3333, 0.4209], ["C", 0.3333, 0.6667, 0.4209], ["C", 0.3333, 0.1667, 0.4209], ["C", 0.5, 0.5, 0.4209], ["C", 0.6667, 0.8333, 0.4209], ["C", 0.5, 1.0, 0.4209], ["C", 0.6667, 0.3333, 0.4209], ["C", 0.8333, 0.6667, 0.4209], ["C", 0.8333, 0.1667, 0.4209], ["Si", 1.0, 0.5, 0.3794], ["Si", 0.1667, 0.8333, 0.3794], ["Si", 0.0, 0.0, 0.3794], ["Si", 0.1667, 0.3333, 0.3794], ["Si", 0.3333, 0.6667, 0.3794], ["Si", 0.3333, 0.1667, 0.3794], ["Si", 0.5, 0.5, 0.3794], ["Si", 0.6667, 0.8333, 0.3794], ["Si", 0.5, 1.0, 0.3794], ["Si", 0.6667, 0.3333, 0.3794], ["Si", 0.8333, 0.6667, 0.3794], ["Si", 0.8333, 0.1667, 0.3794], ["C", 0.1667, 0.6667, 0.3656], ["C", 0.3333, 0.0, 0.3656], ["C", 0.1667, 0.1667, 0.3656], ["C", 0.3333, 0.5, 0.3656], ["C", 0.5, 0.8333, 0.3656], ["C", 0.5, 0.3333, 0.3656], ["C", 0.6667, 0.6667, 0.3656], ["C", 0.8333, 0.0, 0.3656], ["C", 0.6667, 0.1667, 0.3656], ["C", 0.8333, 0.5, 0.3656], ["C", 0.0, 0.8333, 0.3656], ["C", 0.0, 0.3333, 0.3656], ["H", 0.1667, 0.6667, 0.3422], ["H", 0.3333, 0.0, 0.3422], ["H", 0.1667, 0.1667, 0.3422], ["H", 0.3333, 0.5, 0.3422], ["H", 0.5, 0.8333, 0.3422], ["H", 0.5, 0.3333, 0.3422], ["H", 0.6667, 0.6667, 0.3422], ["H", 0.8333, 0.0, 0.3422], ["H", 0.6667, 0.1667, 0.3422], ["H", 0.8333, 0.5, 0.3422], ["H", 0.0, 0.8333, 0.3422], ["H", 0.0, 0.3333, 0.3422], ["Si", 0.9997, 0.5015, 0.0002], ["Si", 0.1642, 0.8319, 0.9998], ["Si", 0.0, 0.9983, 0.0003], ["Si", 0.1643, 0.3315, 0.0002], ["Si", 0.3313, 0.6628, 0.9994], ["Si", 0.3335, 0.1673, 0.9989], ["Si", 0.5005, 0.4999, 0.9992], ["Si", 0.6639, 0.8307, 0.0008], ["Si", 0.497, 0.0004, 0.0006], ["Si", 0.664, 0.3317, 0.999], ["Si", 0.8327, 0.6671, 0.9999], ["Si", 0.8315, 0.1638, 0.0011], ["C", 0.1674, 0.6661, 0.0137], ["C", 0.3314, 0.9998, 0.0133], ["C", 0.1666, 0.1668, 0.0133], ["C", 0.332, 0.4976, 0.0133], ["C", 0.4971, 0.832, 0.0131], ["C", 0.4993, 0.3336, 0.0133], ["C", 0.6655, 0.6663, 0.0136], ["C", 0.8315, 0.9972, 0.0139], ["C", 0.6657, 0.1656, 0.0137], ["C", 0.8318, 0.4987, 0.0131], ["C", 0.9991, 0.8328, 0.0142], ["C", 0.998, 0.3326, 0.0134], ["Si", 0.167, 0.6666, 0.055], ["Si", 0.3328, 1.0, 0.0548], ["Si", 0.1673, 0.1669, 0.0548], ["Si", 0.3329, 0.4991, 0.0548], ["Si", 0.499, 0.8329, 0.055], ["Si", 0.4998, 0.3335, 0.0546], ["Si", 0.6666, 0.6666, 0.055], ["Si", 0.8328, 0.9989, 0.0552], ["Si", 0.6665, 0.1667, 0.0551], ["Si", 0.8329, 0.4995, 0.0547], ["Si", 0.9998, 0.8333, 0.0551], ["Si", 0.9995, 0.3334, 0.0551], ["C", 0.1667, 0.5, 0.0688], ["C", 0.3333, 0.8333, 0.0688], ["C", 0.1667, 1.0, 0.0688], ["C", 0.3333, 0.3333, 0.0688], ["C", 0.5, 0.6667, 0.0688], ["C", 0.5, 0.1667, 0.0688], ["C", 0.6667, 0.5, 0.0688], ["C", 0.8333, 0.8333, 0.0688], ["C", 0.6667, 1.0, 0.0688], ["C", 0.8333, 0.3333, 0.0688], ["C", 0.0, 0.6667, 0.0688], ["C", 0.0, 0.1667, 0.0688], ["Si", 0.1667, 0.5, 0.1102], ["Si", 0.3333, 0.8333, 0.1102], ["Si", 0.1667, 1.0, 0.1102], ["Si", 0.3333, 0.3333, 0.1102], ["Si", 0.5, 0.6667, 0.1102], ["Si", 0.5, 0.1667, 0.1102], ["Si", 0.6667, 0.5, 0.1102], ["Si", 0.8333, 0.8333, 0.1102], ["Si", 0.6667, 1.0, 0.1102], ["Si", 0.8333, 0.3333, 0.1102], ["Si", 0.0, 0.6667, 0.1102], ["Si", 0.0, 0.1667, 0.1102], ["C", 0.1667, 0.6667, 0.124], ["C", 0.3333, 0.0, 0.124], ["C", 0.1667, 0.1667, 0.124], ["C", 0.3333, 0.5, 0.124], ["C", 0.5, 0.8333, 0.124], ["C", 0.5, 0.3333, 0.124], ["C", 0.6667, 0.6667, 0.124], ["C", 0.8333, 0.0, 0.124], ["C", 0.6667, 0.1667, 0.124], ["C", 0.8333, 0.5, 0.124], ["C", 0.0, 0.8333, 0.124], ["C", 0.0, 0.3333, 0.124], ["Si", 0.1667, 0.6667, 0.1654], ["Si", 0.3333, 0.0, 0.1654], ["Si", 0.1667, 0.1667, 0.1654], ["Si", 0.3333, 0.5, 0.1654], ["Si", 0.5, 0.8333, 0.1654], ["Si", 0.5, 0.3333, 0.1654], ["Si", 0.6667, 0.6667, 0.1654], ["Si", 0.8333, 0.0, 0.1654], ["Si", 0.6667, 0.1667, 0.1654], ["Si", 0.8333, 0.5, 0.1654], ["Si", 0.0, 0.8333, 0.1654], ["Si", 0.0, 0.3333, 0.1654], ["C", 1.0, 0.5, 0.179], ["C", 0.1667, 0.8333, 0.179], ["C", 0.0, 0.0, 0.179], ["C", 0.1667, 0.3333, 0.179], ["C", 0.3333, 0.6667, 0.179], ["C", 0.3333, 0.1667, 0.179], ["C", 0.5, 0.5, 0.179], ["C", 0.6667, 0.8333, 0.179], ["C", 0.5, 1.0, 0.179], ["C", 0.6667, 0.3333, 0.179], ["C", 0.8333, 0.6667, 0.179], ["C", 0.8333, 0.1667, 0.179], ["Si", 1.0, 0.5, 0.2205], ["Si", 0.1667, 0.8333, 0.2205], ["Si", 0.0, 0.0, 0.2205], ["Si", 0.1667, 0.3333, 0.2205], ["Si", 0.3333, 0.6667, 0.2205], ["Si", 0.3333, 0.1667, 0.2205], ["Si", 0.5, 0.5, 0.2205], ["Si", 0.6667, 0.8333, 0.2205], ["Si", 0.5, 1.0, 0.2205], ["Si", 0.6667, 0.3333, 0.2205], ["Si", 0.8333, 0.6667, 0.2205], ["Si", 0.8333, 0.1667, 0.2205], ["C", 0.1667, 0.6667, 0.2343], ["C", 0.3333, 0.0, 0.2343], ["C", 0.1667, 0.1667, 0.2343], ["C", 0.3333, 0.5, 0.2343], ["C", 0.5, 0.8333, 0.2343], ["C", 0.5, 0.3333, 0.2343], ["C", 0.6667, 0.6667, 0.2343], ["C", 0.8333, 0.0, 0.2343], ["C", 0.6667, 0.1667, 0.2343], ["C", 0.8333, 0.5, 0.2343], ["C", 0.0, 0.8333, 0.2343], ["C", 0.0, 0.3333, 0.2343], ["H", 0.1667, 0.6667, 0.2577], ["H", 0.3333, 0.0, 0.2577], ["H", 0.1667, 0.1667, 0.2577], ["H", 0.3333, 0.5, 0.2577], ["H", 0.5, 0.8333, 0.2577], ["H", 0.5, 0.3333, 0.2577], ["H", 0.6667, 0.6667, 0.2577], ["H", 0.8333, 0.0, 0.2577], ["H", 0.6667, 0.1667, 0.2577], ["H", 0.8333, 0.5, 0.2577], ["H", 0.0, 0.8333, 0.2577], ["H", 0.0, 0.3333, 0.2577], ["O", 0.5051, 0.8291, 0.9135], ["O", 0.1611, 0.1687, 0.6858], ["O", 0.5044, 0.3383, 0.691], ["Zr", 0.4744, 0.6231, 0.6657], ["Sn", 0.6554, 0.9995, 0.9401], ["Zr", 0.3398, 0.3558, 0.8837], ["O", 0.3574, 0.6216, 0.8101], ["O", 0.8397, 0.6741, 0.7436], ["Sn", 0.8276, 0.8366, 0.6635], ["O", 0.9998, 0.5098, 0.6357], ["O", 0.964, 0.0525, 0.7792], ["O", 0.9913, 0.3104, 0.9147], ["Sn", 0.3336, 0.9456, 0.7614], ["Sn", 0.5151, 0.6535, 0.9356], ["O", 0.7134, 0.8599, 0.7397], ["O", 0.2786, 0.6872, 0.8589], ["O", 0.4939, 0.0055, 0.6368], ["Sn", 0.2021, 0.2047, 0.7874], ["O", 0.5055, 0.8224, 0.6848], ["O", 0.3369, 0.1693, 0.9632], ["O", 0.2422, 0.4012, 0.8541], ["O", 0.3307, 0.0053, 0.9113], ["O", 0.0043, 0.8371, 0.681], ["O", 0.4619, 0.9757, 0.8591], ["Sn", 0.9954, 0.6447, 0.6645], ["O", 0.1745, 0.8439, 0.6357], ["O", 0.3343, 0.5072, 0.9135], ["Sn", 0.0057, 0.1483, 0.9385], ["Sn", 0.9942, 0.2042, 0.6649], ["Sn", 0.4422, 0.8157, 0.8313], ["O", 0.6636, 0.3336, 0.636], ["O", 0.0035, 0.0009, 0.6359], ["O", 0.2103, 0.0529, 0.8102], ["O", 0.4919, 0.5035, 0.635], ["O", 0.3323, 0.6454, 0.9629], ["O", 0.8319, 0.1488, 0.9645], ["Sn", 0.4943, 0.19, 0.9367], ["Sn", 0.9645, 0.613, 0.77], ["Sn", 0.349, 0.8398, 0.6644], ["O", 0.0259, 0.5703, 0.8115], ["O", 0.6556, 0.3203, 0.9637], ["O", 0.0024, 0.0026, 0.9648], ["Sn", 0.947, 0.2428, 0.7719], ["O", 0.7561, 0.4839, 0.7905], ["Sn", 0.1501, 0.999, 0.8904], ["O", 0.9641, 0.7867, 0.7943], ["O", 0.6851, 0.3541, 0.7375], ["O", 0.6696, 0.6671, 0.687], ["O", 0.8332, 0.6702, 0.9646], ["O", 0.8251, 0.5952, 0.8498], ["O", 0.1134, 0.3302, 0.8009], ["O", 0.493, 0.957, 0.7397], ["O", 0.3424, 0.4937, 0.6952], ["Zr", 0.6555, 0.9727, 0.7157], ["O", 0.8392, 0.1655, 0.6357], ["O", 0.8416, 0.5086, 0.6926], ["O", 0.8179, 0.1587, 0.7375], ["Sn", 0.5571, 0.3366, 0.773], ["O", 0.1548, 0.1743, 0.9078], ["O", 0.6664, 0.6874, 0.903], ["O", 0.1639, 0.6747, 0.9149], ["O", 0.8426, 0.008, 0.6844], ["O", 0.5876, 0.7695, 0.8482], ["Zr", 0.7943, 0.384, 0.8257], ["O", 0.4136, 0.3765, 0.7977], ["Sn", 0.9933, 0.6951, 0.9387], ["O", 0.8483, 0.6791, 0.6367], ["Zr", 0.155, 0.5006, 0.9347], ["Sn", 0.383, 0.0834, 0.8336], ["O", 0.3389, 0.1626, 0.6359], ["O", 0.525, 0.4745, 0.8575], ["O", 0.8162, 0.2455, 0.8016], ["O", 0.6668, 0.8131, 0.6362], ["Sn", 0.1764, 0.018, 0.6627], ["Zr", 0.7027, 0.5034, 0.8881], ["O", 0.6713, 0.167, 0.6912], ["O", 0.1763, 0.6997, 0.6853], ["O", 0.0048, 0.3492, 0.6918], ["O", 0.9605, 0.3919, 0.8549], ["Sn", 0.5353, 0.1991, 0.6659], ["O", 0.6515, 0.1535, 0.9156], ["O", 0.501, 0.0094, 0.9639], ["O", 0.7695, 0.0659, 0.8637], ["O", 0.8583, 0.5285, 0.9132], ["O", 0.1582, 0.825, 0.9645], ["O", 0.3485, 0.6797, 0.6365], ["O", 0.5116, 0.3498, 0.9094], ["O", 0.6472, 0.8284, 0.9637], ["Sn", 0.68, 0.5211, 0.7149], ["O", 0.5067, 0.4525, 0.7422], ["O", 0.3868, 0.928, 0.8037], ["O", 0.1474, 0.3301, 0.9634], ["O", 0.6648, 0.7104, 0.7964], ["O", 0.3102, 0.1625, 0.8652], ["Sn", 0.9847, 0.7816, 0.8369], ["O", 0.507, 0.5093, 0.9635], ["Zr", 0.319, 0.3252, 0.7148], ["Sn", 0.842, 0.3347, 0.7147], ["Sn", 0.1493, 0.4916, 0.832], ["O", 0.0153, 0.5155, 0.9639], ["O", 0.9723, 0.4411, 0.7514], ["Sn", 0.331, 0.8326, 0.8927], ["O", 0.1736, 0.8727, 0.8582], ["O", 0.9408, 0.9178, 0.8595], ["O", 0.6981, 0.3204, 0.8675], ["O", 0.1555, 0.3231, 0.6364], ["O", 0.3483, 0.0194, 0.683], ["O", 0.1529, 0.7728, 0.754], ["O", 0.996, 0.838, 0.911], ["Sn", 0.8259, 0.8311, 0.7698], ["Sn", 0.823, 0.2452, 0.8854], ["O", 0.5586, 0.2385, 0.813], ["Sn", 0.5114, 0.5671, 0.8208], ["Sn", 0.7526, 0.8822, 0.8782], ["O", 0.1782, 0.2721, 0.7482], ["O", 0.82, 0.0003, 0.9169], ["O", 0.3647, 0.1501, 0.7587]]}, "definitions": "The barrier for holes is the channel's valence edge less the insulator's, and that for electrons is the insulator's conduction edge less the channel's. By our own rule, the glass's valence edge passes over one filled level for every 20 anions, which in oxides usually puts it 0.2 to 0.7 eV under the highest, and with nitrogen can put it further. Its conduction edge passes over up to as many empty levels that are spread over fewer than ten atoms.", "run_times": ["r²SCAN and HSE06 on the channel's crystal (8 atoms): 8 s on 16 vCPUs (Intel Xeon).", "melt, quench and vibrations of the glass with PET-MAD, 6 runs (105 atoms): 1,659 to 2,196 s each on 4 vCPUs (AMD EPYC).", "r²SCAN relaxation of the glass in the DFT code, 6 runs (105 atoms): 96 to 334 s each on 16 vCPUs (AMD EPYC, Intel Xeon).", "levels of the glass in the DFT code, once with HSE06 and twice with dielectric-dependent PBE0, 6 runs (105 atoms): 301 to 720 s each on 16 vCPUs (AMD EPYC, Intel Xeon).", "melt and quench of the insulator on the channel with PET-MAD, 10 runs (285 atoms): 817 to 1,565 s each on 16 vCPUs (AMD EPYC, Intel Xeon).", "r²SCAN relaxation of the stack in the DFT code, 10 runs (381 atoms): 225 to 1,182 s each on 16 vCPUs (Intel Xeon)."]}